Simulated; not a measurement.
{"formula": "Mg4Au2Ga5", "space_group": "P2/m", "property": "relaxed structure and formation energy", "method": {"name": "r²SCAN", "program": "dft", "known_error": "On alloys and other crystals with few anions or none in our tests, it missed measured formation enthalpies by 0.05 eV per atom and volumes by 1.5% on average. Its competing phases and elements may have used any of our builds. Put on one zero, their energies agreed within 0.13 meV per atom in nine of ten, but about one magnetic run in fifty ended in another state."}, "notes": ["A learned potential took the relaxation's first steps, and DFT finished it. No distortion of lower symmetry was looked for, except any that an order of spins or orbitals brings, so the crystal may be unstable against one.", "The values with spin–orbit coupling rest on a further run, with no atom moved. All the others leave it out.", "The hull is built from a list of measured and predicted phases of these elements, in the same method. Most of those were relaxed by a learned potential and then loosely by DFT, which in a few left the potential's cell as it was.", "In our tests the cohesive energies of 22 transition metals missed by 0.4 eV per atom on average, and a compound carries its elements' errors in proportion.", "The states at the Fermi level are averaged over about 0.1 eV.", "A label such as Mg1 counts that element's sites, in the structure's order.", "The formation energy is relative to hcp Mg, fcc Au and α-Ga.", "Our list of phases has no other structure of this formula, so none was compared."], "structure": {"cell": {"a": 6.878, "b": 3.218, "c": 9.12, "beta": 94.54}, "sites": [["Mg", "2m", 0.2372, 0, 0.5526], ["Mg", "2m", 0.3264, 0, 0.1115], ["Au", "2n", 0.4294, 0.5, 0.3514], ["Ga", "1b", 0, 0.5, 0], ["Ga", "2n", 0.0479, 0.5, 0.2992], ["Ga", "2n", 0.3095, 0.5, 0.8422]], "relaxed_in": "r²SCAN", "before_relaxation": {"source": "a calculated one from the Alexandria database", "space_group": "P2/m", "cell": {"a": 7.194, "b": 3.106, "c": 9.274, "beta": 93.54}, "sites": [["Mg", "2m", 0.2425, 0, 0.5579], ["Mg", "2m", 0.3241, 0, 0.1107], ["Au", "2n", 0.4248, 0.5, 0.3514], ["Ga", "1b", 0, 0.5, 0], ["Ga", "2n", 0.0472, 0.5, 0.3023], ["Ga", "2n", 0.3145, 0.5, 0.8435]]}}, "values": {"formation_energy_eV_per_atom": -0.263, "energy_above_hull_meV_per_atom": 54, "cohesive_energy_eV_per_atom": 2.8, "band_gap_eV": 0.0, "states_at_fermi_level_per_eV_per_atom": 0.3, "unenhanced_sommerfeld_coefficient_mJ_per_K2_per_mol_of_atoms": 0.71, "density_g_per_cm3": 6.93, "volume_Å3_per_atom": 18.29, "magnetic_order": "none", "formation_energy_with_spin_orbit_eV_per_atom": -0.271, "band_gap_with_spin_orbit_eV": 0.0, "states_at_fermi_level_with_spin_orbit_per_eV_per_atom": 0.31, "dimensions_of_bonding": 3, "is_polar": false, "nearest_neighbours_Å": {"Au–Ga": 2.62, "Ga–Ga": 2.66, "Mg–Au": 2.76}, "neighbours": {"Mg1": "4 Au (2 at 2.84 and 2 at 2.88 Å), 6 Ga (2 at 2.95, 2 at 3.02 and 2 at 3.10 Å) and 3 Mg (2 at 3.22 and 1 at 3.33 Å)", "Mg2": "2 Au at 2.76 Å, 8 Ga at 2.88 to 3.12 Å and 3 Mg (2 at 3.22 and 1 at 3.26 Å)", "Au": "2 Ga at 2.62 and 2.63 Å, 6 Mg (2 at 2.76, 2 at 2.84 and 2 at 2.88 Å) and 3 Au (1 at 2.81 and 2 at 3.22 Å)", "Ga1": "6 Ga (2 at 2.66, 2 at 2.72 and 2 at 3.22 Å) and 4 Mg at 2.88 Å", "Ga2": "1 Au at 2.63 Å, 4 Ga (1 at 2.68, 1 at 2.72 and 2 at 3.22 Å) and 6 Mg (2 at 2.95, 2 at 3.02 and 2 at 3.12 Å)", "Ga3": "1 Au at 2.62 Å, 4 Ga (1 at 2.66, 1 at 2.68 and 2 at 3.22 Å) and 6 Mg (2 at 2.93, 2 at 2.98 and 2 at 3.10 Å)"}, "lowest_mixture_of_other_formulas": [{"formula": "MgGa2", "space_group": "P6_3/mmc", "share_of_atoms": 0.468, "formation_energy_eV_per_atom": -0.149, "structure_is_from": "the Materials Project"}, {"formula": "MgAuGa", "space_group": "P-62m", "share_of_atoms": 0.429, "formation_energy_eV_per_atom": -0.447, "structure_is_from": "the Materials Project"}, {"formula": "Mg5Au3", "space_group": "I4/mcm", "share_of_atoms": 0.104, "formation_energy_eV_per_atom": -0.542, "structure_is_from": "Alexandria"}], "energy_above_that_mixture_meV_per_atom": 54}, "notes_on_the_results": {"notes": ["No moments survive from a start with parallel spins."]}, "run_times": {"relaxation_and_ground_state": ["The learned potential PET-MAD, first guess at the structure, which DFT may not use (11 atoms): 12 s on 4 vCPUs (AMD EPYC).", "r²SCAN single point, 2 runs (11 atoms): 14 s (160 k-points, light settings) and 15 s (48 k-points, spin-polarised) on 4 vCPUs (AMD EPYC).", "r²SCAN single point, 2 runs (11 atoms): 11 s (440 k-points) and 12 s (160 k-points, spin-polarised, light settings) on 16 vCPUs (AMD EPYC).", "r²SCAN relaxation, 2 runs (11 atoms, 6 steps): 12 s (192 k-points) and 22 s (440 k-points) on 16 vCPUs (AMD EPYC).", "r²SCAN single point with band energies (11 atoms, 216 k-points, bands at 324 k-points): 16 s on 16 vCPUs (AMD EPYC).", "r²SCAN single point with density of states (11 atoms, 108 k-points, 864-point k-mesh for the density of states): 13 s on 16 vCPUs (AMD EPYC).", "r²SCAN+SOC single point with density of states (11 atoms, 108 k-points, 864-point k-mesh for the density of states): 50 s on 16 vCPUs (AMD EPYC).", "Together these used 39 vCPU-minutes."]}}